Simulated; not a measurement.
{"formula": "NaSrAs", "space_group": "P-62m", "property": "band gap", "method": {"name": "HSE06, without phonons or spin–orbit coupling, but for the values that name the coupling", "program": "dft", "known_error": "In our tests on 150 semiconductors to which it gave 1 to 4 eV, HSE06 missed the measured gap by 0.3 eV on average, and was up to about 1 eV too narrow in ionic ones."}, "values": {"band_gap_eV": 1.61, "gap_type": "direct", "valence_top_at": "Γ", "conduction_bottom_at": "Γ", "least_direct_gap_eV": 1.61, "band_gap_with_spin_orbit_eV": 1.57}, "structure": {"cell": {"a": 7.79, "c": 4.57}, "sites": [["Na", "3f", 0.2416, 0, 0], ["Sr", "3g", 0.5842, 0, 0.5], ["As", "1b", 0, 0, 0.5], ["As", "2c", "1/3", "2/3", 0]], "relaxed_in": "r²SCAN+rVV10", "starting_structure": "a measured one from the Crystallography Open Database"}, "ground_state": {"method": "r²SCAN+rVV10", "program": "dft", "energy_above_hull_meV_per_atom": 0, "band_gap_eV": 1.47, "magnetic_order": "none"}, "notes_on_the_results": {"notes": ["The gap with spin–orbit coupling is HSE06's, less the 0.04 eV that the coupling takes from the gap in r²SCAN on this structure."]}, "run_times": {"this_property": ["HSE06 single point with band energies (9 atoms, 96 k-points, bands at 1 k-point): 21 s on 16 vCPUs (AMD EPYC).", "r²SCAN single point, 2 runs (9 atoms): 9 s (45 k-points) and 12 s (200 k-points) on 4 vCPUs (AMD EPYC).", "r²SCAN single point with band energies, 2 runs (9 atoms, 45 k-points): 9 s (bands at 3 k-points) and 21 s (bands at 52 k-points) on 4 vCPUs (AMD EPYC).", "r²SCAN+SOC single point with band energies (9 atoms, 45 k-points, with a search for the band edges over many further k-points): 20 s on 16 vCPUs (AMD EPYC).", "Together these used 14 vCPU-minutes.", "Of these, the runs added for a study of the band edges with spin–orbit coupling (methods run: r²SCAN, r²SCAN+SOC) used 8.7 vCPU-minutes.", "A calculation may also rest on runs that weren't added for it."]}}